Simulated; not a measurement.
{"formula": "La2ZrCu", "space_group": "Cmmm", "property": "electric field gradients and quadrupole couplings", "method": {"name": "r²SCAN", "program": "dft", "known_error": "These runs use the DFT code's usual PAW data, as the ground state did."}, "notes": ["The gradients are for atoms at rest. Vzz is the tensor's principal value of largest size. A coupling is the size of eQVzz/h, for the isotope's tabulated quadrupole moment Q (Stone, IAEA, INDC(NDS)-0833, 2021). A site's number counts its element's sites in the structure's order.", "The gradients are those of the magnetic state, whose order, uneven filling of the orbitals or slight distortion can give a site a gradient or an asymmetry that the structure's symmetry forbids. Where it makes a site's atoms differ, the largest is given. An NQR line leaves out the hyperfine field of that order, which would split it."], "caution": "Some of these results are doubtful; see the notes after them.", "structure": {"cell": {"a": 6.423, "b": 19.223, "c": 3.567}, "sites": [["La", "4i", 0, 0.1894, 0], ["La", "4j", 0, 0.3657, 0.5], ["Zr", "4g", 0.2568, 0, 0], ["Cu", "4j", 0, 0.067, 0.5]], "relaxed_in": "r²SCAN", "starting_structure": "a calculated one from the Alexandria database"}, "values": {"sites": {"La1": {"Vzz_1e21_V_per_m2": 13.8, "asymmetry": 0.88, "isotope": "139La", "quadrupole_coupling_size_MHz": 68.7, "highest_NQR_line_MHz": 13.5}, "La2": {"Vzz_1e21_V_per_m2": 9.71, "asymmetry": 0.81, "isotope": "139La", "quadrupole_coupling_size_MHz": 48.4, "highest_NQR_line_MHz": 9.63}, "Zr": {"Vzz_1e21_V_per_m2": 2.33, "asymmetry": 0.59, "isotope": "91Zr", "quadrupole_coupling_size_MHz": 9.94, "highest_NQR_line_MHz": 2.81}, "Cu": {"Vzz_1e21_V_per_m2": 3.51, "asymmetry": 0.45, "Vzz_axis": "along c", "isotope": "63Cu", "quadrupole_coupling_size_MHz": 18.7, "highest_NQR_line_MHz": 9.63}}}, "ground_state": {"method": "r²SCAN", "program": "dft", "energy_above_hull_meV_per_atom": null, "magnetic_order": "antiferromagnetic"}, "notes_on_the_results": {"notes": ["At La1, La2 and Zr, a coarser mesh of k-points may change the gradient by up to a quarter, or by 0.04 × 10²¹ V/m² where it is small.", "Where the asymmetry is near 1, Vzz's sign and axis say little.", "The remaining notes are on the crystal's structure and ground state.", "DFT often gives a metal weak moments that the real one lacks, so this one's may not be real.", "In its magnetic order, a distortion strains the crystal by up to 0.5% and shifts atoms by up to 0.01 Å, which is averaged out in the structure that is given.", "We don't give the energy above the hull, which is in doubt."]}, "run_times": {"this_property": ["r²SCAN single point with electric field gradients (16 atoms, 450 k-points, spin-polarised): 10 min on 16 vCPUs (Intel Xeon).", "r²SCAN single point with electric field gradients on a coarser k-mesh as a check (16 atoms, 200 k-points, spin-polarised): 2.1 min on 16 vCPUs (Intel Xeon).", "Together these used 3.3 vCPU-hours."]}}